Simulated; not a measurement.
{"formula": "USe2O7", "space_group": "P-1", "property": "band gap", "method": {"name": "HSE06, without phonons or spin–orbit coupling, but for the values that name the coupling", "program": "dft", "known_error": ""}, "notes": ["The change that spin–orbit coupling makes to the gap is from HSE06 made self-consistent with it.", "HSE06's band edges weren't searched for again with the coupling, so its gap with that may really be narrower."], "caution": "The crystal's structure or ground state is in some doubt; see the notes after the results.", "values": {"band_gap_eV": 4.24, "gap_type": "direct", "valence_top_at": "Γ", "conduction_bottom_at": "Γ", "least_direct_gap_eV": 4.24, "band_gap_with_spin_orbit_eV": 3.97, "least_direct_gap_with_spin_orbit_eV": 3.97}, "structure": {"cell": {"a": 6.691, "b": 9.386, "c": 11.333, "alpha": 109.56, "beta": 92.92, "gamma": 94.12}, "sites": [["U", "2i", 0.0735, 0.4541, 0.2621], ["U", "2i", 0.3702, 0.8482, 0.26], ["Se", "2i", 0.0109, 0.133, 0.3829], ["Se", "2i", 0.1565, 0.2484, 0.8491], ["Se", "2i", 0.432, 0.5406, 0.8459], ["Se", "2i", 0.4636, 0.2673, 0.3859], ["O", "2i", 0.0182, 0.3488, 0.0993], ["O", "2i", 0.0419, 0.6858, 0.2098], ["O", "2i", 0.0674, 0.7495, 0.6875], ["O", "2i", 0.0977, 0.9959, 0.2626], ["O", "2i", 0.1338, 0.5651, 0.4225], ["O", "2i", 0.2472, 0.232, 0.4652], ["O", "2i", 0.2647, 0.5061, 0.7229], ["O", "2i", 0.286, 0.1803, 0.723], ["O", "2i", 0.3061, 0.4289, 0.9286], ["O", "2i", 0.3438, 0.8719, 0.4205], ["O", "2i", 0.3471, 0.3104, 0.2676], ["O", "2i", 0.3923, 0.8169, 0.0978], ["O", "2i", 0.39, 0.5772, 0.2181], ["O", "2i", 0.4749, 0.9066, 0.6884]], "relaxed_in": "r²SCAN+rVV10", "starting_structure": "a calculated one from the Materials Project"}, "ground_state": {"method": "r²SCAN+rVV10", "program": "dft", "energy_above_hull_meV_per_atom": 2, "band_gap_eV": 2.54, "band_gap_with_spin_orbit_eV": 2.22, "magnetic_order": "none"}, "notes_on_the_results": {"notes": ["A uranyl group also absorbs light from about 2.5 eV (Skrodzki et al., 2018, Sci. Rep. 8, 11629), by an excitation within the group, which a band gap leaves out.", "The remaining notes are on the crystal's structure and ground state.", "The ground state's band edges weren't searched for again with spin–orbit coupling, so its gap with that may be too wide."]}, "run_times": {"this_property": ["HSE06 single point with band energies, 2 runs (40 atoms): 1.8 min (8 k-points, bands at 1 k-point) and 5.2 min (18 k-points, bands at 6 k-points) on 32 vCPUs (AMD EPYC).", "HSE06+SOC single point with band energies (40 atoms, 8 k-points, bands at 1 k-point): 19 min on 32 vCPUs (AMD EPYC).", "Together these used 14 vCPU-hours."]}}